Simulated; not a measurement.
{"formula": "BaYAgTe3", "space_group": "Cmcm", "property": "point defect", "of": {"defect": "Mg on Y's site"}, "method": {"name": "HSE06 supercell at one k-point, with the atoms held where r²SCAN+rVV10 left them after a search in PBEsol, and corrected for its size", "program": "VASP 6.6.1, with our DFT code for the band gap and the permittivities, and pydefect 0.10.1 for the correction", "known_error": "Only two deep acceptors' levels were checked, which were 0.06 and 0.13 eV deeper than measured."}, "notes": ["Charges from +1 to −1 were calculated, in a supercell of 48 atoms whose images lie 10.1 Å apart. There, at one mean-value k-point, away from Γ, VASP relaxed eight defect structures with PBEsol, and then, with r²SCAN+rVV10, the best at each charge that the defect held. A relaxation stops, often at its first step in the second functional, once it is predicted to gain under 4 meV more in the first or 8 meV in the second, and that gain is counted. One that runs out of steps may have up to 50 meV left. The size correction (after Kumagai and Oba) uses a static permittivity of 13.5 to 16.9 by axis.", "Only the nearest neighbours are listed, so longer bonds may be left out.", "A shallow level's depth isn't the hybrid's own, since the model takes its mass and permittivity from the study in r²SCAN.", "The remaining notes are on the crystal's structure and ground state.", "r²SCAN+rVV10 puts Cu's and Ag's filled d levels too high, so such a compound's gap is typically 0.6 to 1.1 eV too narrow, and can close.", "With spin–orbit coupling a gap in r²SCAN+rVV10 is usually too narrow, so it needn't be nearer the real one than the gap without."], "caution": "Some of these results are doubtful; see the notes after them.", "structure": {"cell": {"a": 4.505, "b": 14.955, "c": 11.417}, "sites": [["Ag", "4c", 0, 0.4683, 0.25], ["Ba", "4c", 0, 0.7551, 0.25], ["Y", "4a", 0, 0, 0], ["Te", "4c", 0, 0.0797, 0.25], ["Te", "8f", 0, 0.3608, 0.0509]], "relaxed_in": "r²SCAN+rVV10", "starting_structure": "a measured one from the Crystallography Open Database"}, "values": {"host_band_gap_eV": 1.36, "stable_charges": [0, -1], "transition_levels": [{"charges": "0/-1", "above_valence_band_eV": 0.02, "below_conduction_band_eV": 1.34, "kind": "shallow acceptor"}]}, "ground_state": {"method": "r²SCAN+rVV10", "program": "our DFT code", "energy_above_hull_meV_per_atom": 0, "magnetic_order": "none"}, "notes_on_the_results": {"notes": ["VASP then ran HSE06 on two of the defect's structures and on the perfect cell, with the atoms held. Those are the states that were stable in r²SCAN or might become so, and the hybrid hasn't tested any other charge. The valence-band top is the perfect cell's highest level, moved by r²SCAN's step from its k-point to the true top, and the gap of 1.4 eV is HSE06's by our DFT code. These values leave out spin–orbit coupling, which narrows the ground state's gap by 0.23 eV.", "As the Fermi level rises through the gap, the defect's charge goes from 0 to −1. (0/−1) is shallow: no deeper state of its hole was found, and a hydrogen-like model with a calculated band mass of 0.39 free-electron masses binds it by roughly 0.022 eV. No positive state was found to be stable in the gap.", "Counting from the valence-band top, the study from r²SCAN+rVV10's energies, in the same gap, has (0/−1) shallow, about 0.022 eV from the valence-band top by a hydrogen-like model.", "At a charge of −1, it has 6 Te at 2.98 to 3.11 Å and 4 Ag at 3.75 Å, where Y had 6 Te at 3.09 to 3.12 Å and 4 Ag at 3.67 Å.", "In HSE06 some of the charge is in a band at a charge of 0, so that state is left out.", "These further numbers aren't settled. A state at a charge of 0 isn't counted, since some of the charge is in a band. If it is counted, then by HSE06's own states, at 0 and −1, (0/−1) lies 0.04 eV inside the valence band. The energy of so spread a hole depends on the cell. At its one k-point, the perfect crystal's highest filled level lies 0.30 eV below the valence-band top, and the hole gains up to 0.09 eV by exchange with itself."]}, "run_times": {"this_property": ["Our DFT code, r²SCAN single point, 2 runs (12 atoms): 11 s (24 k-points) and 41 s (120 k-points) on 4 vCPUs.", "Our DFT code, r²SCAN single point with band energies (12 atoms, 24 k-points, bands at 49 k-points): 8 s on 16 vCPUs (AMD EPYC).", "Our DFT code, r²SCAN single point with band energies, 2 runs (12 atoms): 25 s (24 k-points, bands at 8 k-points) and 41 s (81 k-points, bands at 4 k-points) on 4 vCPUs (Intel Xeon).", "Our DFT code, HSE06 single point (12 atoms, 48 k-points): 76 s on 32 vCPUs (AMD EPYC).", "Our DFT code, r²SCAN DFPT Γ-point phonons, permittivity and Born charges with their ground state (12 atoms, 81 k-points, further k-points of its own for the field's response): 1.9 min on 16 vCPUs (AMD EPYC).", "pydefect, finite-size charge corrections, 8 runs: 1 to 3 s each on 4 vCPUs, summing to 17 s.", "Its runs, timed or not, include those on the perfect crystal, and the semilocal search for the defect's structures."]}}